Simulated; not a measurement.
{"formula": "Ba2Sr3Al5Sn", "space_group": "P-6m2", "property": "relaxed structure and formation energy", "method": {"name": "r²SCAN", "program": "dft", "known_error": "On alloys and other crystals with few anions or none in our tests, it missed measured formation enthalpies by 0.05 eV per atom and volumes by 1.5% on average. Its competing phases and elements may have used any of our builds. Put on one zero, their energies agreed within 0.13 meV per atom in nine of ten, but about one magnetic run in fifty ended in another state."}, "notes": ["A learned potential took the relaxation's first steps, and DFT finished it. No distortion of lower symmetry was looked for, except any that an order of spins or orbitals brings, so the crystal may be unstable against one.", "The values with spin–orbit coupling rest on a further run, with no atom moved. All the others leave it out.", "The hull is built from a list of measured and predicted phases of these elements, in the same method. Most of those were relaxed by a learned potential and then loosely by DFT, which in a few left the potential's cell as it was.", "The states at the Fermi level are averaged over about 0.1 eV.", "A label such as Sr1 counts that element's sites, in the structure's order.", "The formation energy is relative to bcc Ba, fcc Sr (ferromagnetic in r²SCAN, unlike the real metal; the moments lower that metal by about 8 meV per Sr atom), fcc Al and grey Sn.", "r²SCAN puts grey tin, the reference for Sn, about 0.1 eV per atom too far below white tin, the metal (against the real difference in Mehl et al., arXiv:2010.07168). So a metal's formation energy can be about 0.1 eV too high for each Sn atom, as our fit to measured intermetallics also finds, with a wide scatter. That changes its energy above the hull only where elemental Sn is a competing phase."], "values": {"formation_energy_eV_per_atom": -0.405, "energy_above_hull_meV_per_atom": 35, "cohesive_energy_eV_per_atom": 3.19, "band_gap_eV": 0.0, "states_at_fermi_level_per_eV_per_atom": 0.36, "unenhanced_sommerfeld_coefficient_mJ_per_K2_per_mol_of_atoms": 0.86, "density_g_per_cm3": 3.93, "volume_Å3_per_atom": 30.42, "magnetic_order": "none", "formation_energy_with_spin_orbit_eV_per_atom": -0.405, "band_gap_with_spin_orbit_eV": 0.0, "states_at_fermi_level_with_spin_orbit_per_eV_per_atom": 0.36, "dimensions_of_bonding": 3, "is_polar": false, "nearest_neighbours_Å": {"Al–Al": 2.72, "Ba–Al": 3.43, "Sr–Sn": 3.43, "Sr–Al": 3.44}, "neighbours": {"Ba": "9 Al (3 at 3.43 and 6 at 3.53 Å), 1 Sn at 3.57 Å, 3 Sr at 3.71 Å and 1 Ba at 3.82 Å", "Sr1": "3 Sn at 3.43 Å, 2 Al at 3.44 Å and 6 Sr at 4.04 Å", "Sr2": "6 Al (3 at 3.66 and 3 at 3.71 Å), 3 Ba at 3.71 Å, 4 Sr (3 at 4.04 and 1 at 4.30 Å) and 3 Sn at 4.04 Å", "Al1": "3 Al at 2.72 Å, 3 Ba at 3.43 Å and 4 Sr (1 at 3.44 and 3 at 3.66 Å)", "Al2": "6 Al (2 at 2.72, 2 at 2.83 and 2 at 3.11 Å), 4 Ba at 3.53 Å and 2 Sr at 3.71 Å [icosahedron]", "Sn": "9 Sr (3 at 3.43 and 6 at 4.04 Å) and 2 Ba at 3.57 Å"}, "lowest_mixture_of_other_formulas": [{"formula": "BaSr4Al9", "space_group": "R-3m", "share_of_atoms": 0.374, "formation_energy_eV_per_atom": -0.304, "structure_is_from": "OQMD"}, {"formula": "Ba4SrAl5Sn", "space_group": "P-6m2", "share_of_atoms": 0.235, "formation_energy_eV_per_atom": -0.446, "structure_is_from": "OQMD"}, {"formula": "BaSrSn", "space_group": "Pnma", "share_of_atoms": 0.209, "formation_energy_eV_per_atom": -0.791, "structure_is_by_analogy": true}, {"formula": "Sr7Al10", "space_group": "R-3m", "share_of_atoms": 0.182, "formation_energy_eV_per_atom": -0.29, "structure_is_by_analogy": true}], "energy_above_that_mixture_meV_per_atom": 32}, "structure": {"cell": {"a": 5.935, "c": 10.969}, "sites": [["Ba", "2g", 0, 0, 0.3258], ["Sr", "1c", "1/3", "2/3", 0], ["Sr", "2i", "2/3", "1/3", 0.1959], ["Al", "2h", "1/3", "2/3", 0.3137], ["Al", "3k", 0.5078, 0.4922, 0.5], ["Sn", "1a", 0, 0, 0]], "relaxed_in": "r²SCAN", "before_relaxation": {"source": "a calculated one from the Open Quantum Materials Database", "space_group": "P-6m2", "cell": {"a": 5.961, "c": 10.904}, "sites": [["Ba", "2g", 0, 0, 0.3264], ["Sr", "1c", "1/3", "2/3", 0], ["Sr", "2i", "2/3", "1/3", 0.1974], ["Al", "2h", "1/3", "2/3", 0.3128], ["Al", "3k", 0.5092, 0.4908, 0.5], ["Sn", "1a", 0, 0, 0]]}}, "notes_on_the_results": {"notes": ["The crystal lies 35 meV per atom above another structure of this formula, one from OQMD in space group P-6m2 too but with its atoms arranged differently. That structure has a formation energy of −0.440 eV per atom and 30.3 Å³ per atom, and is listed with 11 atoms in its primitive cell. On its own mesh of k-points, that structure's gap is zero in r²SCAN.", "No moments survive from a start with parallel spins."]}, "run_times": {"relaxation_and_ground_state": ["The learned potential PET-MAD, first guess at the structure, which DFT may not use (11 atoms): 12 s on 4 vCPUs (AMD EPYC).", "r²SCAN single point, 4 runs (11 atoms): from 12 s (48 k-points, spin-polarised) to 31 s (144 k-points, spin-polarised, light settings) on 4 vCPUs, summing to 89 s.", "r²SCAN relaxation (11 atoms, 196 k-points, 5 steps): 10 s on 16 vCPUs (AMD EPYC).", "r²SCAN single point with band energies (11 atoms, 196 k-points, bands at 84 k-points): 9 s on 16 vCPUs (AMD EPYC).", "r²SCAN single point with density of states (11 atoms, 75 k-points, 600-point k-mesh for the density of states): 22 s on 4 vCPUs (AMD EPYC).", "r²SCAN+SOC single point with density of states (11 atoms, 75 k-points, 600-point k-mesh for the density of states): 21 s on 16 vCPUs (AMD EPYC).", "Together these used 19 vCPU-minutes."]}}